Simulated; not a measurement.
{"formula": "NpI2Br2", "space_group": "P2/m", "property": "relaxed structure and formation energy", "method": {"name": "r²SCAN+rVV10", "program": "dft", "known_error": "On compounds of Pa to Cm in our tests, with or without rVV10, it missed over 50 measured formation enthalpies by 0.07 to 0.08 eV per atom and 147 volumes by 2.2% on average."}, "notes": ["A learned potential took the relaxation's first steps, and DFT finished it. No distortion of lower symmetry was looked for, except any that an order of spins or orbitals brings, so the crystal may be unstable against one.", "The values with spin–orbit coupling rest on a further run, with no atom moved and the spins started along c. All the others leave it out. With Pa to Cm we haven't tested the coupling's effect on the formation energy against measurement, and it can differ much between functionals and between programs.", "The hull is built from a list of measured and predicted phases of these elements, in the same method. Most of those were relaxed by a learned potential and then loosely by DFT, which in a few left the potential's cell as it was.", "In our tests the cohesive energies of Th to Cm missed by up to 1 eV per atom.", "Our list of phases has no other structure of this formula, so none was compared.", "A partly filled 5f shell has several states in r²SCAN, and a calculation can end in one that is up to 0.1 eV per atom above the lowest, with another gap and another ranking of the magnetic orders. An order of the 5f electrons can distort a crystal far more here than it really does: in our tests it strained a cubic one by 3.5%.", "The moments on neptunium are the spins alone, without the orbital moment, which opposes the spin and is usually as large or larger. The real moments on neptunium, and their order, may be quite different, or they may vanish.", "Neptunium has no stable isotope, so this crystal is radioactive.", "Its gap is called direct or indirect in the zone of the magnetic cell, which is twice as large as the crystal's primitive cell and folds its bands. r²SCAN puts the filled 5f levels of neptunium too high and the empty ones too low, so the real gap may be much wider than r²SCAN's, as it was by 1.5 to 2 eV in our tests of three dioxides.", "r²SCAN+rVV10 can choose the wrong magnetic order, or give one to a crystal that really has none."], "structure": {"cell": {"a": 6.64, "b": 4.28, "c": 6.891, "beta": 91.98}, "sites": [["Np", "1a", 0, 0, 0], ["I", "2m", 0.278, 0, 0.6863], ["Br", "2n", 0.2206, 0.5, 0.1799]], "relaxed_in": "r²SCAN+rVV10", "before_relaxation": {"source": "a calculated one from the Alexandria database", "space_group": "Cmmm", "cell": {"a": 10.333, "b": 10.457, "c": 4.281}, "sites": [["Np", "2a", 0, 0, 0], ["I", "4g", 0.2808, 0, 0], ["Br", "4j", 0, 0.1814, 0.5]]}}, "values": {"formation_energy_eV_per_atom": -1.335, "energy_above_hull_meV_per_atom": 78, "cohesive_energy_eV_per_atom": 3.49, "band_gap_eV": 0.98, "gap_is_direct": false, "least_direct_gap_eV": 1.0, "density_g_per_cm3": 5.52, "volume_Å3_per_atom": 39.14, "magnetic_order": "antiferromagnetic", "kind_of_order_is_decided_in_this_method": true, "net_moment_μB_per_formula_unit": 0.0, "formation_energy_with_spin_orbit_eV_per_atom": -1.324, "band_gap_with_spin_orbit_eV": 0.91, "dimensions_of_bonding": 1, "is_polar": false, "nearest_neighbours_Å": {"Np–Br": 2.85, "Np–I": 2.89}, "neighbours": {"Np": "4 Br at 2.85 Å and 2 I at 2.89 Å [NpBr₄I₂ octahedron, angles 83 to 97°]", "I": "1 Np at 2.89 Å", "Br": "2 Np at 2.85 Å (97° apart)"}, "lowest_mixture_of_other_formulas": [{"formula": "NpBr3", "space_group": "P6_3/m", "share_of_atoms": 0.533, "formation_energy_eV_per_atom": -1.952, "structure_is_from": "the Materials Project"}, {"formula": "NpI3", "space_group": "P6_3/m", "share_of_atoms": 0.267, "formation_energy_eV_per_atom": -1.396, "structure_is_by_analogy": true}, {"formula": "I2", "share_of_atoms": 0.2}], "energy_above_that_mixture_meV_per_atom": 78}, "notes_on_the_results": {"notes": ["The crystal's relaxation began in space group Cmmm with 5 atoms in the primitive cell, and didn't keep that symmetry.", "Through its 2 I and 4 Br, Np shares edges with 2 Np.", "The strongest bonds, judged by their lengths, form chains, and the shortest contact between those is I–I at 3.98 Å.", "The formation energy is relative to α-Np, solid I₂ and solid Br₂."]}, "run_times": {"relaxation_and_ground_state": ["The learned potential PET-OMat, first guess at the structure, which DFT may not use (5 atoms): 14 s on 4 vCPUs (Intel Xeon).", "r²SCAN+rVV10 single point, 12 runs (spin-polarised): from 19 s (5 atoms, 128 k-points, light settings) to 78 s (10 atoms, 60 k-points, light settings) on 4 vCPUs (AMD EPYC), summing to 5.7 min.", "r²SCAN+rVV10 single point, 4 runs (10 atoms, spin-polarised, light settings): from 32 s (40 k-points) to 63 s (64 k-points) on 16 vCPUs, summing to 3.0 min.", "r²SCAN+rVV10 relaxation, 8 runs (spin-polarised): from 61 s (5 atoms, 72 k-points, 11 steps) to 6.3 min (10 atoms, 50 k-points, 26 steps) on 16 vCPUs, summing to 22 min.", "r²SCAN+rVV10 single point with band energies, 4 runs (10 atoms, spin-polarised): from 97 s (105 k-points, bands at 10 k-points) to 3.0 min (105 k-points, bands at 67 k-points) on 16 vCPUs, summing to 8.4 min.", "r²SCAN+rVV10+SOC single point with band energies (10 atoms, 30 k-points, bands at 13 k-points): 4.2 min on 16 vCPUs (AMD EPYC).", "Together these used 10 vCPU-hours."]}}